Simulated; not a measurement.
{"series": "XPS lines: the O vacancy in a stack of amorphous Al₂O₃ on amorphous InGa₃Zn₂O₈, by its depth at interface 1, amorphous InGa₃Zn₂O₈ under amorphous Al₂O₃", "what_changes": "its depth. The atom with the hole differs too, as each member says", "about": "These values are gathered from the members' own records, and the series may have further members that aren't given here. A pair of members is compared in the methods that have both. The methods disagree on it if two put it in opposite orders, each by more than any stated margin, and it's otherwise too close to tell if one is within that margin. Signs are counted likewise. A percentage is null where the mean size is within the margin. Agreement between methods doesn't show that they're right.", "quantities": [{"quantity": "the change that the defect makes in an atom's Al 2p binding energy, in eV, with the defect in charge +2", "methods_and_checks": ["XPS binding energies by ΔSCF in VASP 6.6.1, with plane waves to 420 eV and PAW potentials, in the screened hybrid HSE06, the meta-GGA r²SCAN and the GGA PBEsol, each self-consistent. A binding energy is the total energy with one core electron taken from one atom, less the ground state's, with the atoms held. The valence electrons relax about the hole. The hole is spherical and has no spin, and the other core electrons are frozen, so there are no multiplets, spin–orbit splittings, satellites or widths. The structures were relaxed beforehand in our DFT code's HSE06. The runs have the one k-point (¼, ¼, ¼). The electron leaves the cell, and the hole's periodic images are removed by this study's own solution of Komsa and Pasquarello's model, with the layers' calculated optical permittivities. That leaves a lone hole at its nearest interface, with the thick layer on each side going on for ever, and with any layer of under 8.5 Å between them as it is. No layer has free carriers. The defect has the lowest form that a search found near its site, from starts that were built by rule or proposed by learned potentials. It's named as it was built, and its bonds show what it became. Only a few of the added and near atoms have a hole. Most near ones were picked for a bond to an added atom or for the largest change of their potential in our DFT code, so they aren't typical. Each charge has the spin that a search for lower electronic states found in our DFT code, and keeps it with the hole. Of the charges that stayed at the defect, those given are up to three that HSE06 has lowest as the Fermi level crosses the upper half of the gap of amorphous InGa₃Zn₂O₈, with the one at its top, and the neutral one of a bare O vacancy. None under −4 was tried, and those over +4 only for some impurities and added protons. The defect's own images are removed by that model too, with static permittivities, and its cell is lined up with the clean stack at the far atoms. Each binding energy is calculated as a difference from the same line in a gas, and put on an absolute scale by the measured Al 2p at 79.33 eV in Al(C₅H₇O₂)₃ (as given in Schaaf, Lawrence Berkeley Laboratory preprint LBL-4176, 1975, on an old scale that is probably about 0.2 eV low). A shift uses no measured value. The valence edge of amorphous InGa₃Zn₂O₈ is its bulk's, at the layer's middle in the clean stack, in each functional's own bands, and a crystal's includes spin–orbit coupling. Its distance from this cell's last filled level is our DFT code's, with r²SCAN's for PBEsol. A measurement from the Fermi level is higher by that level's height over the edge. Against measurements, this study's HSE06 values (r²SCAN's at metals) were off on average by 0.32 eV (28.4%) in 55 shifts of atoms at interfaces or defects (with the right sign in 50 of the 51 of 0.3 eV or more), 0.33 eV (12.1%) in 16 shifts between layers (with the right sign in 16 of the 16 of 0.3 eV or more) and 0.42 eV (42% of a typical shift of 1 eV) in 38 lines counted from another element's or from a metal's Fermi level. Our marks are 25% with nine right signs in ten for each of the first two groups, and 0.5 eV for the third. By those, the first misses. Without GeO₂'s values, whose miss led us to change Ge's PAW file, the first group was 0.29 eV (26.6%) off, and the first misses. 49 more measured values have no calculated one. A measured peak's assignment to a bonding is itself often inferred, and some were measured on another shell, as Ga's and Ge's 3d. As a test of the frozen core, HSE06's shifts between gas molecules were set against all-electron ΔSCF in PySCF: Al 2p was, on average over 2 shifts, 0.15 eV (12%) off. Each value is one atom's, in one small model, and atoms of one bonding differ by a few tenths of an eV in a glass. The core is frozen but for the hole."], "members": [{"member": "a vacancy of O (built at O216), 0.2 Å into the amorphous InGa₃Zn₂O₈ from interface 1: Al179, 2.2 Å from the defect's centre, with bonds to four O", "note": "With the defect in charge +2, 14 bonds beyond the defect's own atoms have formed or broken, so the changes include a rearrangement of the stack.", "HSE06": 0.3}, {"member": "a vacancy of O (built at O229), 1.9 Å into the amorphous Al₂O₃ from interface 1: Al171, 2.2 Å from the defect's centre, with bonds to five O", "HSE06": 1.2, "r²SCAN": 1.14, "PBEsol": 1.12}, {"member": "a vacancy of O (built at O79), 5.2 Å into the amorphous Al₂O₃ from interface 1: Al154, 2.2 Å from the defect's centre, with bonds to five O", "HSE06": 0.99, "r²SCAN": 0.95, "PBEsol": 0.87}]}, {"quantity": "the change that the defect makes in an atom's Al 2p binding energy, in eV, with the defect in charge 0", "methods_and_checks": ["XPS binding energies by ΔSCF in VASP 6.6.1, with plane waves to 420 eV and PAW potentials, in the screened hybrid HSE06, the meta-GGA r²SCAN and the GGA PBEsol, each self-consistent. A binding energy is the total energy with one core electron taken from one atom, less the ground state's, with the atoms held. The valence electrons relax about the hole. The hole is spherical and has no spin, and the other core electrons are frozen, so there are no multiplets, spin–orbit splittings, satellites or widths. The structures were relaxed beforehand in our DFT code's HSE06. The runs have the one k-point (¼, ¼, ¼). The electron leaves the cell, and the hole's periodic images are removed by this study's own solution of Komsa and Pasquarello's model, with the layers' calculated optical permittivities. That leaves a lone hole at its nearest interface, with the thick layer on each side going on for ever, and with any layer of under 8.5 Å between them as it is. No layer has free carriers. The defect has the lowest form that a search found near its site, from starts that were built by rule or proposed by learned potentials. It's named as it was built, and its bonds show what it became. Only a few of the added and near atoms have a hole. Most near ones were picked for a bond to an added atom or for the largest change of their potential in our DFT code, so they aren't typical. Each charge has the spin that a search for lower electronic states found in our DFT code, and keeps it with the hole. Of the charges that stayed at the defect, those given are up to three that HSE06 has lowest as the Fermi level crosses the upper half of the gap of amorphous InGa₃Zn₂O₈, with the one at its top, and the neutral one of a bare O vacancy. None under −4 was tried, and those over +4 only for some impurities and added protons. The defect's own images are removed by that model too, with static permittivities, and its cell is lined up with the clean stack at the far atoms. Each binding energy is calculated as a difference from the same line in a gas, and put on an absolute scale by the measured Al 2p at 79.33 eV in Al(C₅H₇O₂)₃ (as given in Schaaf, Lawrence Berkeley Laboratory preprint LBL-4176, 1975, on an old scale that is probably about 0.2 eV low). A shift uses no measured value. The valence edge of amorphous InGa₃Zn₂O₈ is its bulk's, at the layer's middle in the clean stack, in each functional's own bands, and a crystal's includes spin–orbit coupling. Its distance from this cell's last filled level is our DFT code's, with r²SCAN's for PBEsol. A measurement from the Fermi level is higher by that level's height over the edge. Against measurements, this study's HSE06 values (r²SCAN's at metals) were off on average by 0.32 eV (28.4%) in 55 shifts of atoms at interfaces or defects (with the right sign in 50 of the 51 of 0.3 eV or more), 0.33 eV (12.1%) in 16 shifts between layers (with the right sign in 16 of the 16 of 0.3 eV or more) and 0.42 eV (42% of a typical shift of 1 eV) in 38 lines counted from another element's or from a metal's Fermi level. Our marks are 25% with nine right signs in ten for each of the first two groups, and 0.5 eV for the third. By those, the first misses. Without GeO₂'s values, whose miss led us to change Ge's PAW file, the first group was 0.29 eV (26.6%) off, and the first misses. 49 more measured values have no calculated one. A measured peak's assignment to a bonding is itself often inferred, and some were measured on another shell, as Ga's and Ge's 3d. As a test of the frozen core, HSE06's shifts between gas molecules were set against all-electron ΔSCF in PySCF: Al 2p was, on average over 2 shifts, 0.15 eV (12%) off. Each value is one atom's, in one small model, and atoms of one bonding differ by a few tenths of an eV in a glass. The core is frozen but for the hole."], "members": [{"member": "a vacancy of O (built at O216), 0.2 Å into the amorphous InGa₃Zn₂O₈ from interface 1: Al179, 2.2 Å from the defect's centre, with bonds to four O", "HSE06": -0.09, "r²SCAN": -0.09, "PBEsol": -0.06}, {"member": "a vacancy of O (built at O229), 1.9 Å into the amorphous Al₂O₃ from interface 1: Al171, 2.0 Å from the defect's centre, with bonds to five O", "note": "With the defect in charge 0, in a cell of twice the area, where it may have relaxed to another form, the potential at these atoms differs by up to 0.44 eV in our DFT code's HSE06.", "HSE06": 0.49}, {"member": "a vacancy of O (built at O79), 5.2 Å into the amorphous Al₂O₃ from interface 1: Al154, 1.6 Å from the defect's centre, with bonds to four O", "HSE06": -1.11, "r²SCAN": -1.14, "PBEsol": -0.93}]}, {"quantity": "the change that the defect makes in an atom's Ga 2p binding energy, in eV, with the defect in charge 0", "methods_and_checks": ["XPS binding energies by ΔSCF in VASP 6.6.1, with plane waves to 420 eV and PAW potentials, in the screened hybrid HSE06, the meta-GGA r²SCAN and the GGA PBEsol, each self-consistent. A binding energy is the total energy with one core electron taken from one atom, less the ground state's, with the atoms held. The valence electrons relax about the hole. The hole is spherical and has no spin, and the other core electrons are frozen, so there are no multiplets, spin–orbit splittings, satellites or widths. The structures were relaxed beforehand in our DFT code's HSE06. The runs have the one k-point (¼, ¼, ¼). The electron leaves the cell, and the hole's periodic images are removed by this study's own solution of Komsa and Pasquarello's model, with the layers' calculated optical permittivities. That leaves a lone hole at its nearest interface, with the thick layer on each side going on for ever, and with any layer of under 8.5 Å between them as it is. No layer has free carriers. The defect has the lowest form that a search found near its site, from starts that were built by rule or proposed by learned potentials. It's named as it was built, and its bonds show what it became. Only a few of the added and near atoms have a hole. Most near ones were picked for a bond to an added atom or for the largest change of their potential in our DFT code, so they aren't typical. Each charge has the spin that a search for lower electronic states found in our DFT code, and keeps it with the hole. Of the charges that stayed at the defect, those given are up to three that HSE06 has lowest as the Fermi level crosses the upper half of the gap of amorphous InGa₃Zn₂O₈, with the one at its top, and the neutral one of a bare O vacancy. None under −4 was tried, and those over +4 only for some impurities and added protons. The defect's own images are removed by that model too, with static permittivities, and its cell is lined up with the clean stack at the far atoms. Each binding energy is calculated as a difference from the same line in a gas. A shift uses no measured value. The valence edge of amorphous InGa₃Zn₂O₈ is its bulk's, at the layer's middle in the clean stack, in each functional's own bands, and a crystal's includes spin–orbit coupling. Its distance from this cell's last filled level is our DFT code's, with r²SCAN's for PBEsol. A measurement from the Fermi level is higher by that level's height over the edge. Against measurements, this study's HSE06 values (r²SCAN's at metals) were off on average by 0.32 eV (28.4%) in 55 shifts of atoms at interfaces or defects (with the right sign in 50 of the 51 of 0.3 eV or more), 0.33 eV (12.1%) in 16 shifts between layers (with the right sign in 16 of the 16 of 0.3 eV or more) and 0.42 eV (42% of a typical shift of 1 eV) in 38 lines counted from another element's or from a metal's Fermi level. Our marks are 25% with nine right signs in ten for each of the first two groups, and 0.5 eV for the third. By those, the first misses. Without GeO₂'s values, whose miss led us to change Ge's PAW file, the first group was 0.29 eV (26.6%) off, and the first misses. 49 more measured values have no calculated one. A measured peak's assignment to a bonding is itself often inferred, and some were measured on another shell, as Ga's and Ge's 3d. Of the shifts in the first two groups, Ga's 6 were 0.39 eV (55%) off, too small. As a test of the frozen core, HSE06's shifts between gas molecules were set against all-electron ΔSCF in PySCF: Ga 2p was, on average over 2 shifts, 0.08 eV (5%) too large. Each value is one atom's, in one small model, and atoms of one bonding differ by a few tenths of an eV in a glass. The core is frozen but for the hole."], "members": [{"member": "a vacancy of O (built at O216), 0.2 Å into the amorphous InGa₃Zn₂O₈ from interface 1: Ga11, 1.4 Å from the defect's centre, with bonds to three O and one Zn", "HSE06": -0.89, "r²SCAN": -0.83, "PBEsol": -0.71}, {"member": "a vacancy of O (built at O229), 1.9 Å into the amorphous Al₂O₃ from interface 1: Ga25, 1.8 Å from the defect's centre, with bonds to three O", "note": "With the defect in charge 0, in a cell of twice the area, where it may have relaxed to another form, the potential at these atoms differs by up to 0.44 eV in our DFT code's HSE06.", "HSE06": -1.03, "r²SCAN": -0.96, "PBEsol": -0.84}], "agreement": {"margin": 0.1, "all methods": {"on_each_member's_sign": {"agree": 2, "disagree": 0}, "on_each_pair's_order": {"agree": 1, "disagree": 0}}, "r²SCAN against HSE06": {"on_each_member's_sign": {"agree": 2, "disagree": 0}, "on_each_pair's_order": {"agree": 1, "disagree": 0}, "mean_difference": 0.065, "mean_absolute_difference_as_percent_of_the_mean_size": 6.8, "mean_absolute_difference_in_changes_between_members_as_percent_of_their_mean_size": 7.1}, "PBEsol against HSE06": {"on_each_member's_sign": {"agree": 2, "disagree": 0}, "on_each_pair's_order": {"agree": 1, "disagree": 0}, "mean_difference": 0.185, "mean_absolute_difference_as_percent_of_the_mean_size": 19.3, "mean_absolute_difference_in_changes_between_members_as_percent_of_their_mean_size": 7.1}}}, {"quantity": "the change that the defect makes in an atom's Ga 2p binding energy, in eV, with the defect in charge +2", "methods_and_checks": ["XPS binding energies by ΔSCF in VASP 6.6.1, with plane waves to 420 eV and PAW potentials, in the screened hybrid HSE06, the meta-GGA r²SCAN and the GGA PBEsol, each self-consistent. A binding energy is the total energy with one core electron taken from one atom, less the ground state's, with the atoms held. The valence electrons relax about the hole. The hole is spherical and has no spin, and the other core electrons are frozen, so there are no multiplets, spin–orbit splittings, satellites or widths. The structures were relaxed beforehand in our DFT code's HSE06. The runs have the one k-point (¼, ¼, ¼). The electron leaves the cell, and the hole's periodic images are removed by this study's own solution of Komsa and Pasquarello's model, with the layers' calculated optical permittivities. That leaves a lone hole at its nearest interface, with the thick layer on each side going on for ever, and with any layer of under 8.5 Å between them as it is. No layer has free carriers. The defect has the lowest form that a search found near its site, from starts that were built by rule or proposed by learned potentials. It's named as it was built, and its bonds show what it became. Only a few of the added and near atoms have a hole. Most near ones were picked for a bond to an added atom or for the largest change of their potential in our DFT code, so they aren't typical. Each charge has the spin that a search for lower electronic states found in our DFT code, and keeps it with the hole. Of the charges that stayed at the defect, those given are up to three that HSE06 has lowest as the Fermi level crosses the upper half of the gap of amorphous InGa₃Zn₂O₈, with the one at its top, and the neutral one of a bare O vacancy. None under −4 was tried, and those over +4 only for some impurities and added protons. The defect's own images are removed by that model too, with static permittivities, and its cell is lined up with the clean stack at the far atoms. Each binding energy is calculated as a difference from the same line in a gas. A shift uses no measured value. The valence edge of amorphous InGa₃Zn₂O₈ is its bulk's, at the layer's middle in the clean stack, in each functional's own bands, and a crystal's includes spin–orbit coupling. Its distance from this cell's last filled level is our DFT code's, with r²SCAN's for PBEsol. A measurement from the Fermi level is higher by that level's height over the edge. Against measurements, this study's HSE06 values (r²SCAN's at metals) were off on average by 0.32 eV (28.4%) in 55 shifts of atoms at interfaces or defects (with the right sign in 50 of the 51 of 0.3 eV or more), 0.33 eV (12.1%) in 16 shifts between layers (with the right sign in 16 of the 16 of 0.3 eV or more) and 0.42 eV (42% of a typical shift of 1 eV) in 38 lines counted from another element's or from a metal's Fermi level. Our marks are 25% with nine right signs in ten for each of the first two groups, and 0.5 eV for the third. By those, the first misses. Without GeO₂'s values, whose miss led us to change Ge's PAW file, the first group was 0.29 eV (26.6%) off, and the first misses. 49 more measured values have no calculated one. A measured peak's assignment to a bonding is itself often inferred, and some were measured on another shell, as Ga's and Ge's 3d. Of the shifts in the first two groups, Ga's 6 were 0.39 eV (55%) off, too small. As a test of the frozen core, HSE06's shifts between gas molecules were set against all-electron ΔSCF in PySCF: Ga 2p was, on average over 2 shifts, 0.08 eV (5%) too large. Each value is one atom's, in one small model, and atoms of one bonding differ by a few tenths of an eV in a glass. The core is frozen but for the hole."], "members": [{"member": "a vacancy of O (built at O216), 0.2 Å into the amorphous InGa₃Zn₂O₈ from interface 1: Ga11, 2.4 Å from the defect's centre, with bonds to four O", "note": "With the defect in charge +2, 14 bonds beyond the defect's own atoms have formed or broken, so the changes include a rearrangement of the stack.", "HSE06": 0.5}, {"member": "a vacancy of O (built at O229), 1.9 Å into the amorphous Al₂O₃ from interface 1: Ga25, 3.0 Å from the defect's centre, with bonds to four O", "HSE06": 0.86, "r²SCAN": 0.81, "PBEsol": 0.75}]}, {"quantity": "the change that the defect makes in an atom's O 1s binding energy, in eV, with the defect in charge +2", "methods_and_checks": ["XPS binding energies by ΔSCF in VASP 6.6.1, with plane waves to 420 eV and PAW potentials, in the screened hybrid HSE06, the meta-GGA r²SCAN and the GGA PBEsol, each self-consistent. A binding energy is the total energy with one core electron taken from one atom, less the ground state's, with the atoms held. The valence electrons relax about the hole. The hole is spherical and has no spin, and the other core electrons are frozen, so there are no multiplets, spin–orbit splittings, satellites or widths. The structures were relaxed beforehand in our DFT code's HSE06. The runs have the one k-point (¼, ¼, ¼). The electron leaves the cell, and the hole's periodic images are removed by this study's own solution of Komsa and Pasquarello's model, with the layers' calculated optical permittivities. That leaves a lone hole at its nearest interface, with the thick layer on each side going on for ever, and with any layer of under 8.5 Å between them as it is. No layer has free carriers. The defect has the lowest form that a search found near its site, from starts that were built by rule or proposed by learned potentials. It's named as it was built, and its bonds show what it became. Only a few of the added and near atoms have a hole. Most near ones were picked for a bond to an added atom or for the largest change of their potential in our DFT code, so they aren't typical. Each charge has the spin that a search for lower electronic states found in our DFT code, and keeps it with the hole. Of the charges that stayed at the defect, those given are up to three that HSE06 has lowest as the Fermi level crosses the upper half of the gap of amorphous InGa₃Zn₂O₈, with the one at its top, and the neutral one of a bare O vacancy. None under −4 was tried, and those over +4 only for some impurities and added protons. The defect's own images are removed by that model too, with static permittivities, and its cell is lined up with the clean stack at the far atoms. Each binding energy is calculated as a difference from the same line in a gas, and put on an absolute scale by the measured O 1s at 539.9 eV in H₂O (as given in Huang, J. Chem. Theory Comput., 20, 7990, 2024). A shift uses no measured value. The valence edge of amorphous InGa₃Zn₂O₈ is its bulk's, at the layer's middle in the clean stack, in each functional's own bands, and a crystal's includes spin–orbit coupling. Its distance from this cell's last filled level is our DFT code's, with r²SCAN's for PBEsol. A measurement from the Fermi level is higher by that level's height over the edge. Against measurements, this study's HSE06 values (r²SCAN's at metals) were off on average by 0.32 eV (28.4%) in 55 shifts of atoms at interfaces or defects (with the right sign in 50 of the 51 of 0.3 eV or more), 0.33 eV (12.1%) in 16 shifts between layers (with the right sign in 16 of the 16 of 0.3 eV or more) and 0.42 eV (42% of a typical shift of 1 eV) in 38 lines counted from another element's or from a metal's Fermi level. Our marks are 25% with nine right signs in ten for each of the first two groups, and 0.5 eV for the third. By those, the first misses. Without GeO₂'s values, whose miss led us to change Ge's PAW file, the first group was 0.29 eV (26.6%) off, and the first misses. 49 more measured values have no calculated one. A measured peak's assignment to a bonding is itself often inferred, and some were measured on another shell, as Ga's and Ge's 3d. Of the shifts in the first two groups, O's 12 were 0.50 eV (32.1%) off. As a test of the frozen core, HSE06's shifts between gas molecules were set against all-electron ΔSCF in PySCF: O 1s was, on average over 15 shifts, 0.02 eV (1%) off. Each value is one atom's, in one small model, and atoms of one bonding differ by a few tenths of an eV in a glass. The core is frozen but for the hole."], "members": [{"member": "a vacancy of O (built at O216), 0.2 Å into the amorphous InGa₃Zn₂O₈ from interface 1: O106, 1.9 Å from the defect's centre, with bonds to one Al, one Ga and one In", "note": "With the defect in charge +2, 14 bonds beyond the defect's own atoms have formed or broken, so the changes include a rearrangement of the stack."}, {"member": "a vacancy of O (built at O216), 0.2 Å into the amorphous InGa₃Zn₂O₈ from interface 1: O204, 4.6 Å from the defect's centre, with bonds to two Al, one Ga and one Zn", "note": "With the defect in charge +2, 14 bonds beyond the defect's own atoms have formed or broken, so the changes include a rearrangement of the stack."}, {"member": "a vacancy of O (built at O229), 1.9 Å into the amorphous Al₂O₃ from interface 1: O204, 2.0 Å from the defect's centre, with bonds to two Al and one Ga", "HSE06": 0.98, "r²SCAN": 0.96, "PBEsol": 0.9}, {"member": "a vacancy of O (built at O229), 1.9 Å into the amorphous Al₂O₃ from interface 1: O82, 2.7 Å from the defect's centre, with bonds to four Al", "HSE06": 1.15, "r²SCAN": 1.11, "PBEsol": 1.05}, {"member": "a vacancy of O (built at O79), 5.2 Å into the amorphous Al₂O₃ from interface 1: O196, 2.5 Å from the defect's centre, with bonds to three Al", "HSE06": 0.98, "r²SCAN": 0.96, "PBEsol": 0.89}, {"member": "a vacancy of O (built at O79), 5.2 Å into the amorphous Al₂O₃ from interface 1: O217, 2.3 Å from the defect's centre, with bonds to three Al", "HSE06": 0.97, "r²SCAN": 0.94, "PBEsol": 0.86}, {"member": "a vacancy of O (built at O79), 5.2 Å into the amorphous Al₂O₃ from interface 1: O236, 4.1 Å from the defect's centre, with bonds to three Al", "HSE06": 1.99, "r²SCAN": 1.94, "PBEsol": 1.83}]}, {"quantity": "the change that the defect makes in an atom's O 1s binding energy, in eV, with the defect in charge 0", "methods_and_checks": ["XPS binding energies by ΔSCF in VASP 6.6.1, with plane waves to 420 eV and PAW potentials, in the screened hybrid HSE06, the meta-GGA r²SCAN and the GGA PBEsol, each self-consistent. A binding energy is the total energy with one core electron taken from one atom, less the ground state's, with the atoms held. The valence electrons relax about the hole. The hole is spherical and has no spin, and the other core electrons are frozen, so there are no multiplets, spin–orbit splittings, satellites or widths. The structures were relaxed beforehand in our DFT code's HSE06. The runs have the one k-point (¼, ¼, ¼). The electron leaves the cell, and the hole's periodic images are removed by this study's own solution of Komsa and Pasquarello's model, with the layers' calculated optical permittivities. That leaves a lone hole at its nearest interface, with the thick layer on each side going on for ever, and with any layer of under 8.5 Å between them as it is. No layer has free carriers. The defect has the lowest form that a search found near its site, from starts that were built by rule or proposed by learned potentials. It's named as it was built, and its bonds show what it became. Only a few of the added and near atoms have a hole. Most near ones were picked for a bond to an added atom or for the largest change of their potential in our DFT code, so they aren't typical. Each charge has the spin that a search for lower electronic states found in our DFT code, and keeps it with the hole. Of the charges that stayed at the defect, those given are up to three that HSE06 has lowest as the Fermi level crosses the upper half of the gap of amorphous InGa₃Zn₂O₈, with the one at its top, and the neutral one of a bare O vacancy. None under −4 was tried, and those over +4 only for some impurities and added protons. The defect's own images are removed by that model too, with static permittivities, and its cell is lined up with the clean stack at the far atoms. Each binding energy is calculated as a difference from the same line in a gas, and put on an absolute scale by the measured O 1s at 539.9 eV in H₂O (as given in Huang, J. Chem. Theory Comput., 20, 7990, 2024). A shift uses no measured value. The valence edge of amorphous InGa₃Zn₂O₈ is its bulk's, at the layer's middle in the clean stack, in each functional's own bands, and a crystal's includes spin–orbit coupling. Its distance from this cell's last filled level is our DFT code's, with r²SCAN's for PBEsol. A measurement from the Fermi level is higher by that level's height over the edge. Against measurements, this study's HSE06 values (r²SCAN's at metals) were off on average by 0.32 eV (28.4%) in 55 shifts of atoms at interfaces or defects (with the right sign in 50 of the 51 of 0.3 eV or more), 0.33 eV (12.1%) in 16 shifts between layers (with the right sign in 16 of the 16 of 0.3 eV or more) and 0.42 eV (42% of a typical shift of 1 eV) in 38 lines counted from another element's or from a metal's Fermi level. Our marks are 25% with nine right signs in ten for each of the first two groups, and 0.5 eV for the third. By those, the first misses. Without GeO₂'s values, whose miss led us to change Ge's PAW file, the first group was 0.29 eV (26.6%) off, and the first misses. 49 more measured values have no calculated one. A measured peak's assignment to a bonding is itself often inferred, and some were measured on another shell, as Ga's and Ge's 3d. Of the shifts in the first two groups, O's 12 were 0.50 eV (32.1%) off. As a test of the frozen core, HSE06's shifts between gas molecules were set against all-electron ΔSCF in PySCF: O 1s was, on average over 15 shifts, 0.02 eV (1%) off. Each value is one atom's, in one small model, and atoms of one bonding differ by a few tenths of an eV in a glass. The core is frozen but for the hole."], "members": [{"member": "a vacancy of O (built at O216), 0.2 Å into the amorphous InGa₃Zn₂O₈ from interface 1: O106, 2.0 Å from the defect's centre, with bonds to one Al, one Ga and one In", "HSE06": -0.5, "r²SCAN": -0.49, "PBEsol": -0.48}, {"member": "a vacancy of O (built at O216), 0.2 Å into the amorphous InGa₃Zn₂O₈ from interface 1: O204, 4.8 Å from the defect's centre, with bonds to two Al and one Ga", "note": "Going by the potential at this atom in our DFT code's HSE06, a cell of twice the area would add -0.10 eV to its line.", "HSE06": 0.27, "r²SCAN": 0.28, "PBEsol": 0.25}, {"member": "a vacancy of O (built at O229), 1.9 Å into the amorphous Al₂O₃ from interface 1: O204, 2.4 Å from the defect's centre, with bonds to two Al and one Ga", "note": "With the defect in charge 0, in a cell of twice the area, where it may have relaxed to another form, the potential at these atoms differs by up to 0.44 eV in our DFT code's HSE06.", "HSE06": 0.14, "r²SCAN": 0.15, "PBEsol": 0.17}, {"member": "a vacancy of O (built at O229), 1.9 Å into the amorphous Al₂O₃ from interface 1: O82, 2.6 Å from the defect's centre, with bonds to four Al", "note": "With the defect in charge 0, in a cell of twice the area, where it may have relaxed to another form, the potential at these atoms differs by up to 0.44 eV in our DFT code's HSE06. Going by the potential at this atom in our DFT code's HSE06, a cell of twice the area would add -0.44 eV to its line.", "HSE06": 0.56, "r²SCAN": 0.55, "PBEsol": 0.52}, {"member": "a vacancy of O (built at O79), 5.2 Å into the amorphous Al₂O₃ from interface 1: O196, 2.5 Å from the defect's centre, with bonds to three Al", "HSE06": -0.1, "r²SCAN": -0.09, "PBEsol": -0.06}, {"member": "a vacancy of O (built at O79), 5.2 Å into the amorphous Al₂O₃ from interface 1: O217, 2.4 Å from the defect's centre, with bonds to three Al", "HSE06": -0.04, "r²SCAN": -0.04, "PBEsol": -0.02}, {"member": "a vacancy of O (built at O79), 5.2 Å into the amorphous Al₂O₃ from interface 1: O236, 4.7 Å from the defect's centre, with bonds to two Al", "HSE06": -0.02, "r²SCAN": -0.01, "PBEsol": 0.0}], "agreement": {"margin": 0.1, "all methods": {"on_each_member's_sign": {"agree": 4, "disagree": 0, "too_close_to_tell": 3}, "on_each_pair's_order": {"agree": 17, "disagree": 0, "too_close_to_tell": 4}}, "r²SCAN against HSE06": {"on_each_member's_sign": {"agree": 4, "disagree": 0, "too_close_to_tell": 3}, "on_each_pair's_order": {"agree": 18, "disagree": 0, "too_close_to_tell": 3}, "mean_difference": 0.00571, "mean_absolute_difference_as_percent_of_the_mean_size": 3.7, "mean_absolute_difference_in_changes_between_members_as_percent_of_their_mean_size": 2.0}, "PBEsol against HSE06": {"on_each_member's_sign": {"agree": 4, "disagree": 0, "too_close_to_tell": 3}, "on_each_pair's_order": {"agree": 17, "disagree": 0, "too_close_to_tell": 4}, "mean_difference": 0.01, "mean_absolute_difference_as_percent_of_the_mean_size": 11.7, "mean_absolute_difference_in_changes_between_members_as_percent_of_their_mean_size": 8.3}}}]}